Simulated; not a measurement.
{"step": "chain-C6* → CCCC* + C2*", "abbreviations": {"chain-C6": "a chain of bare carbon atoms, C6"}, "face": "Al₃Ta(110)", "about": "Part of a survey of atoms and small clusters of C, B, Si and P, some with N or O, which a precursor or co-reactant might leave in the thermal atomic layer deposition of Al3Ta on itself. The slab was cut from the crystal at rev-vdW-DF2's lattice (a = 3.846, c = 8.550 Å), and is 8.1 Å thick, with its lowest 57% of atoms held and Al outermost. In rev-vdW-DF2 it had the lowest surface energy of 23 endings of 9 low-index faces that aren't polar, each in its smallest cell, at chemical potentials midway between those of the film's equilibria with its two neighbouring solids. In rev-vdW-DF2's tests of this slab with Cl, CO and an adatom, a finer k-mesh than the energies' moved an energy of adsorption by up to 0.01 eV (0.7%), a wider cell (where the site was the same) by 0.01 eV (0.6%), and more held layers by 0.04 eV (2.3%), where the percentages are of those energies' mean size.", "method": "Plane-wave PAW DFT in our DFT code. rev-vdW-DF2 made the structures and vibrations, from starts that learned potentials proposed, and r²SCAN+rVV10, optB88-vdW and RPBE are single points on those structures. optB88-vdW is close kin to rev-vdW-DF2, so their agreement shows little, and RPBE has no dispersion, so it binds large fragments too weakly. A star marks what is adsorbed. Each fragment is alone in its cell on a clean face, where a film that grows is crowded and rough. Energies are electronic, with no zero-point energy unless they say so. The slab is Al66Ta18, with its lowest 48 atoms held, in a cell of 1.40 nm² by 22.5 Å, with a dipole correction. Its k-mesh is 2×2 shifted for structures and 3×3 for energies, which are extrapolated from a Gaussian smearing of 0.2 eV. Each energy had a search for lower electronic states. rev-vdW-DF2's also tested for a magnet, and the other methods have spin only where it found one. Wavenumbers are with the slab held still, so by the reduced mass the stretch of a bond to one of its atoms is too low, by up to about half where that atom is much the lighter. Reactants and products are each at their lowest found, and apart, from runs that aren't among those timed here. Atoms count as bonded within 1.22 times the sum of their covalent radii plus 0.1 Å, and hollows of different stacking aren't told apart.", "search": "The learned potential PET-MAD began 18 scans and 40 guesses with the bonds half made, and refined the lowest, which it also tried at 24 other places. Another learned potential climbed from 32 copies of the lowest tops. DFT tried 3 of the lowest paths, and a lower one may exist. Moves between sites and conformers are taken to be faster than the step. One calculator jumped between all these structures, which is the likely cause of any warning on its trajectory's energy.", "known_errors": ["Against 15 barriers of small molecules on Ru, Rh, Ir and NiAl, derived from measurements (three are those of functionals that match molecular beams, one of them RPBE), the mean absolute error was 0.41 eV (46% of the mean size) in rev-vdW-DF2, 0.50 (55%) in r²SCAN+rVV10, 0.35 (39%) in optB88-vdW and 0.16 (18%) in RPBE. On average rev-vdW-DF2 put the 7 from the gas 0.56 eV (77%) too low, the 5 splittings on the surface 0.29 eV (31%) too low and the 3 recombinations 0.28 eV (22%) too high. In rev-vdW-DF2, 29 differences between them of over 0.2 eV (0.87 on average) were 58% off, and 86% had the right sign. So rev-vdW-DF2 missed our pass mark (0.2 eV and 25%, with differences under 50% off and 85% right in sign). RPBE met it. Trends between faces are barely tested. No measured case had a halogen, a precursor or a large ligand, or was on Mo or a silicide.", "No measured case had B, Si, P, a bare cluster or a C–C scission, and the error in an energy of formation grows with each atom.", "A random 162 steps were searched again on PET-MAD alone, about three times as hard and from another seed. In rev-vdW-DF2 its top was over 0.1 eV lower (about 14% of a typical barrier) in 24, and that much higher in 11. Only 10 of the lower ones were converged saddles that lead to the products, and those were at most 0.5 eV lower.", "As a test of the program alone, VASP made r²SCAN+rVV10 single points on the same structures for 1099 steps of smaller fragments without spin. Its barriers differed from our DFT code's by a mean 0.004 eV (0.6% of their mean size), and by at most 0.03."], "outcome": "The top is a saddle that was converged on DFT's forces, with a negative curvature along its mode. DFT relaxations from its two sides gave the structures before and after it. Those could stop at 0.05 eV/Å, so either may be a shelf and no true minimum.", "top_above_the_reactants_eV": {"rev-vdW-DF2": 0.98, "r²SCAN+rVV10": 1.25, "optB88-vdW": 0.93, "RPBE": 1.42, "range": "0.49 eV, 43% of their mean size (0.32 eV without RPBE)"}, "reaction_energy_eV": {"rev-vdW-DF2": 0.33, "r²SCAN+rVV10": 0.63, "optB88-vdW": 0.28, "RPBE": 0.61, "range": "0.35 eV, 76% of their mean size (0.35 eV without RPBE)", "signs": "agree"}, "rates": {"about": "By transition-state theory, at kT/h over the highest in free energy of the top and the two sides, with no tunnelling, diffusion or count of equivalent paths. Where two fragments meet, a constant is per site, and is to be multiplied by both coverages. The adsorbate's atoms vibrate harmonically on a rigid slab, with imaginary modes and those under 50 cm⁻¹ raised to that, which understates the entropy of what is loosely bound.", "°C": [200, 300, 400], "forward": {"rev-vdW-DF2_zero_point_change_to_the_top_eV": -0.02, "rev-vdW-DF2_prefactor_over_the_top_at_300_°C_per_s": "1.7e+12", "log10_rate_constant_per_s": {"rev-vdW-DF2": [2.0, 3.8, 5.0], "r²SCAN+rVV10": [-0.9, 1.4, 3.0], "optB88-vdW": [2.5, 4.2, 5.4], "RPBE": [-2.7, -0.1, 1.7], "range": [5.2, 4.3, 3.7], "range_without_RPBE": [3.4, 2.8, 2.4]}}, "backward": {"rev-vdW-DF2_zero_point_change_to_the_top_eV": 0.0, "rev-vdW-DF2_prefactor_over_the_top_at_300_°C_per_s": "7.3e+12", "log10_rate_constant_per_s": {"rev-vdW-DF2": [5.9, 7.1, 8.0], "r²SCAN+rVV10": [6.2, 7.4, 8.2], "optB88-vdW": [5.9, 7.1, 8.0], "RPBE": [4.2, 5.7, 6.8], "range": [2.0, 1.7, 1.4], "range_without_RPBE": [0.3, 0.3, 0.2]}}}, "in_rev-vdW-DF2": {"apart": {"chain-C6*": "C to 2 Al and 1 Ta (×2); C to 1 Al and 1 Ta (×2); C to 1 Al (×2)", "C2*": "C to 2 Al and 1 Ta (×2)", "CCCC*": "C to 2 Al and 1 Ta (×2); C to 1 Al and 1 Ta (×2)"}, "along_the_path": {"before": {"eV_against_the_top_on_the_structures_mesh": -0.9, "parting_C2–C3_Å": 1.44, "bonded": "C to 3 Al and 1 Ta; C to 3 Al; C to 1 Al and 1 Ta (×3); C to 2 Al and 1 Ta"}, "top": {"eV_against_the_top_on_the_structures_mesh": 0.0, "parting_C2–C3_Å": 2.14, "bonded": "C to 2 Al and 1 Ta (×4); C to 1 Al and 1 Ta (×2)"}, "after": {"eV_against_the_top_on_the_structures_mesh": -0.28, "parting_C2–C3_Å": 2.86, "bonded": "C to 2 Al and 1 Ta (×4); C to 1 Al and 1 Ta (×2)"}}, "at_the_top": {"bonds_to_the_slab_Å": {"C1–Al(s)": [1.9, 2.3], "C1–Ta(s)": [2.25], "C2–Al(s)": [1.95, 2.11], "C2–Ta(s)": [2.56], "C3–Al(s)": [1.92, 2.16], "C3–Ta(s)": [2.35], "C4–Al(s)": [1.98], "C4–Ta(s)": [2.33], "C5–Al(s)": [1.98], "C5–Ta(s)": [2.29], "C6–Al(s)": [1.96, 2.04], "C6–Ta(s)": [2.23]}, "own_bonds_Å": {"C1–C2": 1.34, "C3–C4": 1.42, "C4–C5": 1.47, "C5–C6": 1.43}, "bader_charge_e": -6.68, "bader_charges_e": {"C1": -1.23, "C2": -1.07, "C3": -1.25, "C4": -0.77, "C5": -0.78, "C6": -1.58}, "work_function_eV": {"clean": 4.01, "with_it": 4.22}, "d_band_centre_of_the_bonded_atoms_when_clean_eV": 0.47, "largest_move_of_a_slab_atom_Å": 0.55, "wavenumbers_cm-1": "299i 228 300 350 364 393 409 431 445 500 535 597 612 753 1007 1149 1191 1434", "structure_Å": "C1 0.00 0.00 0.41; C2 -0.43 -1.26 0.53; C3 -2.57 -1.30 0.43; C4 -3.20 -0.08 0.79; C5 -4.66 -0.01 0.80; C6 -5.47 -1.12 0.38; Ta(s) 1.33 -0.71 -1.25; Al(s) -1.38 -0.72 -1.28; Al(s) 0.12 1.89 0.30; Al(s) 0.05 -3.13 0.24; Ta(s) -4.05 -0.70 -1.29; Al(s) -2.75 -3.21 0.27; Al(s) -2.56 1.68 0.16; Al(s) -5.50 1.69 0.22; Al(s) -6.89 -0.72 -1.03; Al(s) -5.45 -3.07 0.26"}}, "run_times": ["a search for a fragment's poses with the learned potential PET-MAD (90 atoms): 560 s on 16 vCPUs (Intel Xeon).", "a search for a step's saddles with the learned potential PET-MAD (90 atoms): 1,153 s on 16 vCPUs (Intel Xeon).", "rev-vdW-DF2 search for a saddle and its ends in our DFT code, with the learned potential PET-MAD choosing the steps, 2 runs (90 atoms): 358 to 532 s each on 16 vCPUs (AMD EPYC).", "rev-vdW-DF2 relaxation of a slab in our DFT code (84 atoms): 35 s on 16 vCPUs (AMD EPYC).", "rev-vdW-DF2 single point on a slab in our DFT code, with a search for lower electronic states, 3 runs (84 to 90 atoms): 15 to 195 s each on 16 vCPUs (AMD EPYC).", "r²SCAN+rVV10 single point on a slab in our DFT code, with a search for lower electronic states, 2 runs (84 to 90 atoms): 89 to 144 s each on 16 vCPUs (AMD EPYC).", "optB88-vdW single point on a slab in our DFT code, with a search for lower electronic states, 2 runs (84 to 90 atoms): 43 to 67 s each on 16 vCPUs (AMD EPYC).", "RPBE single point on a slab in our DFT code, with a search for lower electronic states, 2 runs (84 to 90 atoms): 25 to 35 s each on 16 vCPUs (AMD EPYC).", "searches for saddles and their ends with a learned potential, and not DFT (90 atoms): 20 s on one shared H100.", "rev-vdW-DF2 force constants of an adsorbate by finite differences in our DFT code (90 atoms): 669 s on 16 vCPUs (AMD EPYC)."]}